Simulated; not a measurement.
{"property": "binding of a point defect to a dislocation", "host": "Ge", "host_structure": "diamond-cubic", "dislocation": "90° Shockley partial", "burgers_vector": "1/6⟨112⟩, 2.32 Å long", "line": "⟨110⟩", "glide_plane": "{111}", "form": "glide set, with the double-period reconstruction", "defect": "Ge vacancy", "series": ["Substitutes for Ge, and its vacancy, at the 90° Shockley partial (double period) in Ge, by defect", "Ge vacancy at the dislocations of Ge, by dislocation", "A vacancy at the 90° Shockley partial (double period) in diamond-cubic elements, by host"], "definition": "The defect's energy in the perfect crystal less that at its best place found at the core, each over the same cell without it, so that a positive value means attraction. The defect is defined by the atoms added and removed, and may take any shape. The main value has the Fermi level at the middle of each method's own gap, and on each side the charge that HSE06 makes stable there, among those found. The cores' own bands keep their filling.", "cell": "A periodic cell of 576 atoms, 16.1 Å long along the line, has two straight dislocations of opposite sign, joined by a ribbon of intrinsic stacking fault. Each lies 20 Å from the nearest other, and the cell was strained to cancel its mean stress, except along the line. One dislocation takes the defect.", "method": "Plane-wave PAW DFT in our DFT code, at 0 K, with no vibrations or spin–orbit coupling. Every run has a cutoff of 330 eV (the middle of its fade, and below the program's default for many elements), with our DFT code's larger frozen core for Ge, and Gaussian smearing of 0.01 eV. r²SCAN relaxed the structures, at its own lattice. The values in HSE06 and a dielectric-dependent r²SCAN hybrid (5.6% exact exchange, which is 1/ε∞ in r²SCAN) are single points on those. Each supercell's energy follows our DFT code's search for lower electronic states, magnetic ones included. The reference is a perfect supercell of 576 atoms with the same length along the line. Forces are under 0.02 eV/Å, at the k-point (¼, ¼, ¼). Charged cells have Kumagai and Oba's correction, with r²SCAN's static permittivity (a mean of 17.7), and the two cells are aligned by the potential at the atoms farthest from the cores. A charge counts only where our own test finds its carriers bound to the defect, and not spread through the cell or along a core. A carrier that only a hybrid's own relaxation would trap is missed.", "search": "At the core the learned potential PET-MAD made 79 relaxations, from unlike sites and from random leaps. At each charge of the main search another learned potential relaxed 59 starts. DFT relaxed 13 structures: the lowest of those and some sites picked for their strain or bonding, and at other charges its own lowest. The perfect crystal was searched likewise, with 5 in DFT.", "known_errors": "This kind of calculation missed its small check against measurements. In Si, r²SCAN binds neutral O 44% and neutral B 90% more strongly than measured, and neutral Au 53% more weakly, though measurements average over sites. A weaker check of sites, mostly against images of nitride alloys, passed with 9 of 10: in eight cases in GaN, AlN and diamond (four from one experiment) r²SCAN puts the solute on the observed side of the core, as its size alone would, and in GaN it picks the dislocation that gathers more Al, but not the one that gathers more Mg. Binding energies in other hosts, and the charge levels, are unchecked. In 15 repeats, a cell with 1.8 times the atoms changed r²SCAN's binding by 0.025 eV (3%) on average, and by up to 0.08 eV (20%) for a charged dopant in GaAs. In 5, a longer line changed it by 0.016 eV (1%) on average. In 29 random cases, two searches from different seeds, one twice as wide and neither with exchanges of atoms, gave main values within 0.05 eV in 25. For a vacancy and an interstitial in SiC they differed by 0.6 and 0.7 eV (19 and 66%). In 6 cases the energy at some charge differed by over 0.1 eV, so the other charges and the levels are less sure. On 67 bindings in 14 semiconductors, r²SCAN in VASP differed by 0.024 eV (2%) on average, and at most by 0.18 eV (43%), for Cu in InP. That leaves out five in which VASP ended in another spin state, and those in which it gave no value. In 58 tests of r²SCAN, PBEsol and RPBE on small cells, these settings gave forces within 0.5% of those at 600 eV with the default cores.", "doubts": ["Some of these results are doubtful; see the notes after them."], "charge": {"at_the_core": -1, "in_the_perfect_crystal": -2}, "binding_energy_eV": {"r²SCAN": 1.47, "HSE06": 1.57, "dielectric-dependent r²SCAN hybrid": 1.55}, "agreement": "All find attraction. They span 0.10 eV, or 7% of their mean size.", "second_code": {"about": "r²SCAN single points on the same structures and k-points, in VASP at 520 eV with its own PAW files and from the same starting moments, with the charge −2 on both sides.", "binding_eV": {"VASP": 1.39, "our DFT code": 1.37}}, "by_charge": {"0": {"r²SCAN at the core": "4 Ge at 2.09–2.44 Å from the defect's middle, 0.0 μB", "r²SCAN in the perfect crystal": "4 Ge at 2.08–2.11 Å from the defect's middle, 0.0 μB", "binding_eV": {"r²SCAN": 1.47, "HSE06": 1.71}}, "−1": {"r²SCAN at the core": "4 Ge at 2.08–2.42 Å from the defect's middle, 1.0 μB", "r²SCAN in the perfect crystal": "4 Ge at 2.06–2.09 Å from the defect's middle, 1.0 μB", "binding_eV": {"r²SCAN": 1.44, "HSE06": 1.61}}, "−2": {"r²SCAN at the core": "4 Ge at 1.88–2.26 Å from the defect's middle, 0.0 μB", "r²SCAN in the perfect crystal": "4 Ge at 2.03–2.04 Å from the defect's middle, 0.0 μB", "binding_eV": {"r²SCAN": 1.37, "HSE06": 1.49}}, "−3": {"r²SCAN at the core": "4 Ge at 1.85–2.24 Å from the defect's middle, 1.0 μB, but not stable while the clean core is neutral, so the core itself may hold these carriers", "r²SCAN in the perfect crystal": "4 Ge at 1.99–2.00 Å from the defect's middle, 1.0 μB, and metastable, as freeing carriers to a band gains 0.06 eV"}}, "charge_levels": {"about": "Transitions between the charges that count, in eV above the perfect crystal's valence edge, so with no shallow, hydrogen-like ones. HSE06 has only the charges that r²SCAN makes stable in or near its gap, at the core or in the crystal. The core's are given only within the window in which the clean core stays neutral, as judged by the clean array's bands and by opening a bond to trap two carriers.", "r²SCAN": {"crystal's_gap": 0.34, "in_the_perfect_crystal": {"0/−1": 0.12, "−1/−2": 0.2}, "window": [0.02, 0.24], "at_the_core": {"0/−1": 0.15}, "binding_eV_with_the_Fermi_level_at_the_window's_ends": [1.47, 1.4]}, "HSE06": {"crystal's_gap": 0.77, "in_the_perfect_crystal": {"0/−1": 0.23, "−1/−2": 0.34, "−2/−3": 0.56}, "window": [0.04, 0.61], "at_the_core": {"0/−1": 0.32, "−1/−2": 0.47}, "binding_eV_with_the_Fermi_level_at_the_window's_ends": [1.71, 1.44]}}, "by_place": {"about": "r²SCAN's binding at each unlike place that it relaxed, with the charge 0 there and in the perfect crystal. A vacancy that hopped has no volume here.", "columns": ["x from the core's middle (Å)", "y", "the clean site's volume (% over the crystal's)", "nearest atoms", "binding (eV)"], "rows": [[0.8, -0.6, 0.6, "4 Ge at 2.09–2.44 Å from the defect's middle", 1.47], [-0.5, -0.7, null, "4 Ge at 2.07–2.40 Å from the defect's middle", 1.45], [-9.2, 9.4, 0.2, "4 Ge at 2.05–2.12 Å from the defect's middle", 0.06, "between the dislocations"]]}, "structures_in_r²SCAN": {"about": "Of the main states. Atoms are given in Å from the middle of the defect, with z along the line, and at the core y normal to {111}. The crystal's nearest neighbours are 2.46 Å apart.", "clean_core": {"period_ang": 8.03, "in_8.03_ang_of_line": {"rings_of_3_4_5_or_7_atoms": {"5": 4, "7": 8}, "atoms_without_their_four_usual_neighbours": {}}, "shortest_and_longest_bonds_ang": {"Ge–Ge": [2.4, 2.58]}, "least_and_greatest_bond_angle_deg": [94, 134]}, "at_the_core": {"ang_from_the_core's_middle": 1.0, "side": "the extra half-plane's (compressed)", "clean_site's_Voronoi_volume_percent_over_the_crystal's": 0.6, "clean_site's_neighbours": {"Ge": 4}, "electron's_potential_energy_at_the_clean_site_over_the_far_atoms'_eV": 0.02, "nearest_atoms": "4 Ge at 2.08–2.42 Å from the defect's middle", "ang_off_its_site": 0.0, "host_atoms_that_moved_over_0.3_bonds": 0, "moment_added_to_the_cell_muB": 1.0, "charge_correction_eV": 0.04, "atoms": ["Ge -0.74 0.82 1.75", "Ge -0.08 0.68 -2.00", "Ge -0.62 -1.97 -0.74", "Ge 2.01 0.15 1.35", "Ge 0.35 -3.03 1.32", "Ge 2.26 0.12 -2.66", "Ge -3.27 0.12 1.20", "Ge 3.30 0.99 -0.63", "Ge -0.64 3.33 1.39", "Ge 2.63 -2.25 1.36", "Ge 0.42 -3.20 -2.59", "Ge -0.56 3.24 -2.58", "Ge -1.20 -0.01 -4.05", "Ge -0.68 -2.34 3.47", "Ge -2.80 -3.10 -0.74", "Ge -1.18 0.01 4.11"]}, "in_the_perfect_crystal": {"nearest_atoms": "4 Ge at 2.03–2.04 Å from the defect's middle", "moment_added_to_the_cell_muB": 0.0, "charge_correction_eV": 0.17, "atoms": ["Ge 1.86 0.80 -0.02", "Ge -0.86 0.61 -1.73", "Ge -0.13 -2.03 -0.02", "Ge -0.87 0.62 1.73", "Ge 3.34 0.05 1.90", "Ge 1.07 -3.17 1.90", "Ge -3.31 0.00 -1.96", "Ge -1.10 3.12 -1.96", "Ge -3.31 0.01 1.99", "Ge 3.36 0.05 -1.91", "Ge -1.11 3.13 1.99", "Ge 1.07 -3.19 -1.91", "Ge -0.02 0.01 -3.98", "Ge -0.03 0.02 3.98", "Ge 2.33 3.23 0.00", "Ge -2.27 -3.28 0.00"]}}, "notes_on_the_results": {"doubts": ["Our DFT code warned of gap_may_close in HSE06 and the dielectric-dependent r²SCAN hybrid."]}, "run_times": ["r²SCAN relaxation of the host alone in the dipole's cell, with a search for lower electronic states, in our DFT code (576 atoms): 376 s on 32 vCPUs (AMD EPYC).", "a search of a defect's sites and shapes, with the learned potential PET-MAD, 2 runs (576 atoms): 287 to 330 s each on 16 vCPUs (AMD EPYC).", "r²SCAN relaxation of the defect in the dipole's cell, with a search for lower electronic states, in our DFT code, 13 runs (575 atoms): 435 to 1,774 s each on 32 vCPUs (AMD EPYC).", "relaxations with a learned potential, and not DFT, 10 runs (575 atoms): 3 to 16 s each on one shared H100.", "HSE06 single point of the defect in the dipole's cell, with a search for lower electronic states, in our DFT code, 2 runs (575 atoms): 49 to 81 s each on one H200.", "HSE06 single point of the host alone in the dipole's cell, with a search for lower electronic states, in our DFT code (576 atoms): 48 s on one H200.", "HSE06 single point of the defect in the dipole's cell, with a search for lower electronic states, in our DFT code, 2 runs (575 atoms): 52 to 58 s each on one H100.", "r²SCAN relaxation of carriers that the clean core traps, in the dipole's cell, with a search for lower electronic states, in our DFT code, 2 runs (576 atoms): 417 to 443 s each on 32 vCPUs (AMD EPYC).", "dielectric-dependent r²SCAN hybrid single point of the defect in the dipole's cell, with a search for lower electronic states, in our DFT code (575 atoms): 61 s on one H200.", "dielectric-dependent r²SCAN hybrid single point of the host alone in the dipole's cell, with a search for lower electronic states, in our DFT code (576 atoms): 61 s on one H200.", "r²SCAN relaxation of the host alone in the perfect supercell, with a search for lower electronic states, in our DFT code (576 atoms): 359 s on 32 vCPUs (AMD EPYC).", "r²SCAN relaxation of the defect in the perfect supercell, with a search for lower electronic states, in our DFT code, 5 runs (575 atoms): 637 to 1,338 s each on 32 vCPUs (AMD EPYC).", "HSE06 single point of the defect in the perfect supercell, with a search for lower electronic states, in our DFT code, 2 runs (575 atoms): 51 to 53 s each on one H100.", "HSE06 single point of the host alone in the perfect supercell, with a search for lower electronic states, in our DFT code (576 atoms): 46 s on one H200.", "HSE06 single point of the defect in the perfect supercell, with a search for lower electronic states, in our DFT code, 2 runs (575 atoms): 54 to 94 s each on one H200.", "dielectric-dependent r²SCAN hybrid single point of the defect in the perfect supercell, with a search for lower electronic states, in our DFT code (575 atoms): 75 s on one H100.", "dielectric-dependent r²SCAN hybrid single point of the host alone in the perfect supercell, with a search for lower electronic states, in our DFT code (576 atoms): 62 s on one H200."]}